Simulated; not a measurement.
{"formula": "Ca3CuIn3Ge2", "space_group": "P-62m", "property": "plasma frequency and Fermi velocity", "method": {"name": "r²SCAN", "program": "The DFT code and BoltzTraP2 26.3.1", "known_error": "In our tests on 28 metals, its plasma frequencies missed the measured ones by 13% in the median and were mostly too high, most of all in the magnets Fe and FeSn, at 1.7 and 2.6 times the measured."}, "notes": ["BoltzTraP2 interpolated the bands from 96 irreducible k-points. The sums over the Fermi surface are at 300 K, without spin–orbit coupling. The plasma frequency is Drude's, unscreened. All electrons are taken to have one mean free path λ, which isn't calculated. Correlations that make electrons heavier are left out."], "structure": {"cell": {"a": 7.347, "c": 4.406}, "sites": [["Ca", "3f", 0.416, 0, 0], ["Cu", "1a", 0, 0, 0], ["In", "3g", 0.7578, 0, 0.5], ["Ge", "2d", "1/3", "2/3", 0.5]], "relaxed_in": "r²SCAN", "starting_structure": "a calculated one from the Alexandria database"}, "values": {"plasma_frequency_eV": 3.24, "rms_fermi_velocity_1e5_m_per_s": 6.87, "resistivity_times_mean_free_path_1e-16_ohm_m2": 33.6, "lowest_plasma_frequency_eV": 3.07, "highest_plasma_frequency_eV": 3.55, "resistivity_times_mean_free_path_along_best_axis_1e-16_ohm_m2": 25.8, "resistivity_times_mean_free_path_along_worst_axis_1e-16_ohm_m2": 39.7}, "ground_state": {"method": "r²SCAN", "program": "dft", "energy_above_hull_meV_per_atom": 20, "magnetic_order": "none"}, "notes_on_the_results": {"notes": ["The plasma frequency is 3.07 eV in the ab plane and 3.55 along c, with a root mean square of 3.24. On their own k-mesh, these sums have 0.20 states per eV and atom at the Fermi level.", "The resistivity times λ is 39.7 × 10⁻¹⁶ Ω m² in the ab plane and 25.8 along c, with a harmonic mean of 33.6."]}, "run_times": {"this_property": ["r²SCAN single point with band energies, 2 runs (9 atoms, 243 k-points): 29 s (bands at 48 k-points) and 35 s (bands at 96 k-points) on 4 vCPUs (AMD EPYC).", "r²SCAN single point with band energies (9 atoms, 243 k-points, bands at 320 k-points): 19 s on 16 vCPUs (AMD EPYC).", "BoltzTraP2, band interpolation and Boltzmann transport, 2 runs (9 atoms, 5 bands): 6 s (48 irreducible k-points) and 7 s (96 irreducible k-points) on 4 vCPUs (Intel Xeon).", "Together these used 10 vCPU-minutes."]}}